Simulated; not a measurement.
{"material": "amorphous Sn₇₄Zn₁₇Ge₉ oxide", "nominal_atomic_percent": {"Ge": 3.18, "O": 64.66, "Sn": 26.15, "Zn": 6.01}, "how_its_cells_were_made": "The learned potential PET-MAD-S 1.6 cooled 6 melts of about 100 atoms (starting temperature 3200 to 3700 K) at 71 to 82 K/ps, with its pressure corrected to DFT's, to 45% of their starting temperature, and then to 300 K in a few ps. VASP, in r²SCAN+rVV10 without spin, then relaxed each glass's atoms and volume at 0 K. Springs kept the hot anions from pairing. So fast a quench leaves more disorder than a real glass has, and the composition may really crystallise or unmix.", "cell": "Number 3 of 6. One cell's values scatter about the glass's.", "atoms_in_the_cell": {"Ge": 3, "O": 64, "Sn": 26, "Zn": 6}, "structure": {"method": "A learned potential's quench, last relaxed in r²SCAN+rVV10 by our DFT code.", "cubic_cell_side_angstrom": 10.847, "positions_angstrom": {"Ge": [[1.51, 6.77, 5.55], [6.63, 0.94, 1.58], [0.39, 1.56, 0.8]], "O": [[1.67, 0.48, 1.17], [1.15, 3.12, 0.38], [4.31, 9.68, 4.94], [5.42, 8.54, 2.45], [9.92, 8.53, 4.25], [1.82, 7.35, 3.86], [6.85, 0.09, 6.67], [6.86, 4.5, 9.86], [2.66, 1.33, 3.84], [9.04, 8.29, 6.83], [8.41, 5.96, 1.12], [4.52, 4.27, 6.69], [8.27, 3.59, 2.88], [3.3, 7.39, 5.81], [3.2, 5.01, 0.85], [2.76, 4.05, 3.87], [7.42, 6.22, 4.06], [4.67, 1.29, 5.65], [3.83, 2.55, 1.51], [3.48, 6.87, 8.56], [10.31, 5.12, 7.95], [4.64, 6.27, 3.32], [9.45, 0.45, 5.27], [8.39, 4.79, 6.16], [10.68, 2.25, 2.33], [10.65, 6.08, 5.12], [1.87, 3.81, 8.82], [2.84, 9.48, 2.67], [3.16, 10.18, 7.36], [0.77, 7.87, 6.83], [7.72, 2.29, 5.11], [9.37, 3.81, 10.29], [3.68, 7.68, 0.41], [6.02, 8.19, 6.89], [4.09, 10.65, 0.44], [9.95, 8.57, 9.69], [4.12, 1.83, 9.44], [0.83, 6.4, 9.7], [9.98, 0.77, 10.74], [8.84, 10.77, 8.24], [5.4, 0.73, 2.9], [7.18, 8.83, 9.62], [10.7, 3.08, 4.66], [10.39, 10.44, 2.55], [8.1, 8.25, 1.76], [6.06, 4.87, 1.73], [0.54, 7.92, 1.41], [8.04, 0.77, 2.68], [10.06, 2.67, 7.32], [2.27, 2.09, 6.3], [7.27, 9.46, 4.37], [0.44, 10.68, 7.38], [4.35, 4.44, 9.45], [1.47, 1.08, 9.38], [8.52, 6.47, 8.94], [1.75, 5.16, 6.36], [6.78, 10.34, 0.71], [6.17, 7.15, 0.28], [1.3, 9.92, 4.89], [1.67, 9.4, 9.7], [5.39, 3.63, 4.08], [6.74, 2.34, 0.6], [7.36, 2.73, 8.0], [4.65, 9.4, 9.18]], "Sn": [[10.46, 9.62, 5.95], [4.14, 8.38, 7.42], [8.65, 9.66, 2.98], [7.78, 4.09, 0.82], [1.8, 7.75, 10.79], [3.41, 0.59, 2.14], [3.17, 5.03, 7.88], [3.82, 3.08, 5.32], [10.35, 7.14, 8.27], [6.55, 6.81, 2.33], [4.21, 4.43, 2.48], [8.26, 7.53, 10.67], [8.44, 1.43, 6.9], [0.89, 9.04, 2.99], [3.86, 8.05, 3.76], [2.8, 0.23, 5.6], [10.71, 10.47, 9.29], [3.19, 10.84, 9.4], [8.39, 4.4, 8.57], [10.49, 4.34, 6.12], [5.97, 0.01, 4.83], [7.24, 4.24, 4.53], [7.43, 9.29, 7.74], [5.31, 9.03, 0.27], [3.06, 3.24, 10.54], [9.28, 1.96, 3.74]], "Zn": [[1.35, 2.83, 3.43], [8.9, 6.99, 5.06], [1.07, 2.14, 7.82], [4.62, 6.02, 10.56], [0.32, 4.49, 10.02], [5.79, 2.92, 9.22]]}}, "density": {"method": "The volume that VASP's r²SCAN+rVV10 gave after the learned potential's quench.", "known_error": "It was 4% from the measured density (root mean square) in 45 oxide glasses and dense films.", "g_per_cm3": 6.14}, "thermal_conductivity": {"method": "Calculated by the harmonic theory of Allen and Feldman, in r²SCAN+rVV10 without spin, by our plane-wave PAW DFT code. That relaxed the cell's atoms again at its volume, to 0.003 eV/Å, and found its force constants by perturbation theory, at 500 eV and Γ. They were interpolated to 4×4×4 wavevectors, with the long-ranged forces of the Born charges. A mode's diffusivity sums its couplings to the others by the heat flux, and we gave that sum's delta function a Gaussian's standard deviation of 1.1 meV, which is four spacings of the lower half of the modes. The modes have Bose–Einstein statistics, and the structure is frozen at every temperature. Anharmonicity, the long free paths of sound waves, any electrons' heat and a film's interfaces are left out.", "known_error": "It usually reads low, and it failed its check on films. For about 55 bulk oxide glasses at room temperature, it gave a median 0.8 of the measured value, and 0.65 to 1.1 for eight in ten. About a quarter of those were measured as diffusivities, which we multiplied by our own heat capacities. For 19 oxide and nitride films the median was 0.8 too, but that range was 0.5 to 1.6, and it predicted the changes between one laboratory's films no better than assuming none. In–Zn and In–Ga–Zn oxides read 0.45 to 0.75, and no oxide of Hf or Zr could be checked. Other temperatures are nearly unchecked, and the cold values can be much lower still, as Si₃N₄'s was at 100 K.", "at_300_k_w_per_m_k": 0.765, "along_x_y_and_z_at_300_k_w_per_m_k": [0.748, 0.791, 0.757], "by_temperature_w_per_m_k": {"100 K": 0.415, "150 K": 0.552, "200 K": 0.649, "250 K": 0.717, "300 K": 0.765, "400 K": 0.824, "500 K": 0.857, "600 K": 0.876}}, "dielectric_response": {"method": "Perturbation theory in r²SCAN+rVV10 by our DFT code, on a shifted 2×2×2 mesh, with the ions' part from the harmonic modes at Γ. One soft mode can dominate that part in a cell.", "known_error": "These weren't themselves checked against measurements. In 356 oxide cells both constants were a median 2% above those of a method in VASP, whose static constant erred by about 25% against measured oxides. That one was 1.6 to 1.8 times too high for five of nine films with much La or Zr, and only 0.4 to 0.6 of the four highest measured constants, those of Nb₂O₅, SrTa₂O₆, LaLuO₃ and a bismuth borate.", "electronic_dielectric_constant": 4.08, "static_dielectric_constant": 14.1, "mean_born_charges_e": {"Ge": 3.62, "O": -2.03, "Sn": 4.05, "Zn": 2.27}}, "run_times": ["r²SCAN+rVV10 relaxation, perturbation theory with a field and Allen–Feldman sums in our DFT code (99 atoms): 600 s on 16 vCPUs (AMD EPYC)."]}